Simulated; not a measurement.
{"formula": "Ca2Pd4CuGa3", "space_group": "P-4m2", "property": "Bader charges", "method": {"name": "r²SCAN, with Bader's analysis of the density", "program": "our DFT code", "known_error": "In our tests on over 100 crystals, our DFT code's and VASP's mean charges of an element differed by 0.01 e in the median, and by about 0.3 e at most, in perchlorates, where our DFT code's match a calculation with all the electrons."}, "notes": ["Sites are numbered by element in the order of the structure's list, and are given only where an element's atoms differ by 0.05 e or more.", "A Bader charge is not an oxidation state: in a salt it's usually smaller, and in an alloy it also counts how the atoms share the space.", "Our own script averages the atoms' charges, and gives any maximum of the density on a bond between two like atoms of a non-metal or metalloid to those atoms.", "Electrons between the atoms, as in an electride, count as an atom's unless the density has a maximum there."], "values": {"mean_charges_e": {"Ca": 1.43, "Pd": -0.85, "Cu": -0.05, "Ga": 0.2}, "charges_of_unlike_sites_e": {"Pd1": -0.65, "Pd2": -0.65, "Pd3": -1.05, "Ga1": 0.24, "Ga2": 0.17}, "mean_basin_volumes_Å3": {"Ca": 13.8, "Pd": 22.4, "Cu": 15.2, "Ga": 16.8}}, "structure": {"cell": {"a": 4.09, "c": 10.916}, "sites": [["Ca", "2g", 0, 0.5, 0.2602], ["Pd", "1a", 0, 0, 0], ["Pd", "1b", 0.5, 0.5, 0], ["Pd", "2g", 0, 0.5, 0.6398], ["Cu", "1c", 0.5, 0.5, 0.5], ["Ga", "1d", 0, 0, 0.5], ["Ga", "2g", 0, 0.5, 0.8664]], "relaxed_in": "r²SCAN", "starting_structure": "a calculated one from the Alexandria database"}, "ground_state": {"method": "r²SCAN", "program": "our DFT code", "energy_above_hull_meV_per_atom": 44, "magnetic_order": "none"}, "run_times": {"this_property": ["Our DFT code, r²SCAN single point with Bader charges (10 atoms, 486 k-points): 47 s on 4 vCPUs (AMD EPYC)."]}}